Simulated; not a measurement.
{"formula": "V2Te2O9", "space_group": "Fdd2", "property": "surface energy and band edges", "of": {"face": "(1 1 0)", "termination": "O, with O at 0.66 Å, O at 0.79 Å, Te at 1.30 Å, VO at 1.41 Å, TeO at 1.91 Å, VO3 at 2.17 Å and 2 O at 2.83 Å beneath it as cut"}, "method": {"name": "r²SCAN on a slab, with HSE06 for the band edges that are marked so", "program": "dft", "known_error": "In our tests on ten faces, ionisation energies were on average 0.4 eV off in HSE06 and 0.8 in r²SCAN, and up to 1.1 and 1.7 too low (MgO), and seven faces' affinities 0.3 and 0.4 eV off on average, and up to 0.9 and 1.2; the surface energy is untested."}, "notes": ["The band edges are the crystal's own, and leave out the face's states in the gap.", "The cut isn't flat, but goes round some atoms.", "The cut breaks 5.7 V–O (1.87 to 2.06 Å) bonds per nm², for the two new faces together.", "The slab is bare and stoichiometric. A learned potential (PET-OMat) chose its cut and starting positions, from which r²SCAN relaxed it, with its middle held. A reconstruction may have been missed.", "The values leave out spin–orbit coupling.", "The remaining notes are on the crystal's structure and ground state.", "In our tests on thirteen oxides of pentavalent V, the gap in r²SCAN was from 13% narrower than the measured one to 30% wider, and more often wider."], "caution": "Some of these results are doubtful; see the notes after them.", "values": {"surface_energy_J_per_m2": 0.44, "ionisation_energy_eV": 8.39, "electron_affinity_eV": 5.86, "ionisation_energy_hse06_eV": 9.02, "electron_affinity_hse06_eV": 5.43, "gap_at_face_eV": 1.89, "filled_surface_states_above_valence_top_eV": 0.64, "tensile_surface_stress_averaged_over_directions_N_per_m": 0.3, "outer_atoms_move_out_from_slab_middle_A": {"O": 0.09}}, "structure": {"cell": {"a": 6.82, "b": 28.246, "c": 7.191}, "sites": [["V", "16b", 0.0518, 0.1594, 0], ["Te", "16b", 0.0668, 0.2024, 0.4535], ["O", "8a", 0, 0, 0.1203], ["O", "16b", 0.0036, 0.0961, 0.2053], ["O", "16b", 0.0221, 0.3055, 0.7089], ["O", "16b", 0.035, 0.108, 0.8248], ["O", "16b", 0.1053, 0.2022, 0.8634]], "relaxed_in": "r²SCAN", "starting_structure": "a measured one from the Crystallography Open Database", "slab": {"atoms": 156, "thickness_A": 19.9, "surface_cell": {"a": 7.19, "b": 14.53, "gamma": 90.0}}}, "ground_state": {"method": "r²SCAN", "program": "dft", "energy_above_hull_meV_per_atom": 0, "magnetic_order": "none"}, "notes_on_the_results": {"notes": ["Relaxing forms new V–O bonds of 1.72 Å in place of severed ones.", "It moves O atoms by up to 1.7 Å, so the values are of a face that has rearranged, and may no longer end as it was cut."]}, "run_times": {"this_property": ["The learned potential PET-OMat, first guess at the structure, which DFT may not use (26 atoms): 11 s on 4 vCPUs (Intel Xeon).", "The learned potential PET-OMat, screening and relaxations of candidate slabs, 6 runs: from 2.8 min (at most 128 atoms, 1 face) to 14 min (at most 128 atoms, 12 faces) on 16 vCPUs, summing to 34 min.", "r²SCAN relaxation in a fixed cell (26 atoms, 16 k-points, cell with vacuum, 8 steps): 36 s on 4 vCPUs (Intel Xeon 6975P-C).", "r²SCAN relaxation in a fixed cell, 3 runs (cell with vacuum, 10 steps): from 42 s (52 atoms, 16 k-points) to 3.7 min (156 atoms, 6 k-points) on 16 vCPUs (AMD EPYC), summing to 5.7 min.", "r²SCAN single point, 7 runs (26 atoms): from 18 s (50 k-points) to 90 s (60 k-points) on 4 vCPUs, summing to 5.6 min.", "r²SCAN single point, 19 runs: from 17 s (104 atoms, 2 k-points, cell with vacuum) to 13 min (130 atoms, 44 k-points, cell with vacuum) on 16 vCPUs, summing to 76 min.", "r²SCAN single point with band energies, 2 runs (cell with vacuum): 53 s (52 atoms, 25 k-points, bands at 38 k-points) and 6.3 min (156 atoms, 6 k-points, bands at 14 k-points) on 16 vCPUs.", "r²SCAN single point with band energies (26 atoms, 25 k-points, bands at 1 k-point): 22 s on 4 vCPUs (Intel Xeon).", "HSE06 single point with band energies (26 atoms, 25 k-points, bands at 1 k-point): 25 s on 16 vCPUs (AMD EPYC).", "HSE06 single point, 2 runs (cell with vacuum): 20 s (26 atoms, 9 k-points) and 1.9 min (104 atoms, 2 k-points) on 16 vCPUs (AMD EPYC).", "Together these used 34 vCPU-hours.", "These runs were for 8 cuts of its faces together."]}}